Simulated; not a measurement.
{"formula": "C10H18MnN2O8", "space_group": "P2_1/c", "property": "Bader charges", "method": {"name": "r²SCAN+rVV10, with Bader's analysis of the density", "program": "our DFT code", "known_error": "In our tests on over 100 crystals, our DFT code's and VASP's mean charges of an element differed by 0.01 e in the median, and by about 0.3 e at most, in perchlorates, where our DFT code's match a calculation with all the electrons."}, "notes": ["Sites are numbered by element in the order of the structure's list, and are given only where an element's atoms differ by 0.05 e or more.", "A Bader charge is not an oxidation state: in a salt it's usually smaller, and in an alloy it also counts how the atoms share the space.", "Our own script averages the atoms' charges, and gives any maximum of the density on a bond between two like atoms of a non-metal or metalloid to those atoms.", "The remaining notes are on the crystal's structure and ground state.", "Without a U, the gap in r²SCAN+rVV10 of a compound with moments on an open d shell can be several times too narrow.", "r²SCAN+rVV10 can choose the wrong magnetic order, or give one to a crystal that really has none."], "caution": "The crystal's structure or ground state is in some doubt; see the notes after the results.", "structure": {"cell": {"a": 8.387, "b": 11.926, "c": 8.032, "beta": 115.36}, "sites": [["N", "4e", 0.4284, 0.2171, 0.0145], ["H", "4e", 0.1281, 0.663, 0.7503], ["H", "4e", 0.1207, 0.7136, 0.5635], ["H", "4e", 0.165, 0.2434, 0.9316], ["H", "4e", 0.3302, 0.125, 0.4063], ["H", "4e", 0.3097, 0.6834, 0.3063], ["H", "4e", 0.3781, 0.626, 0.5292], ["H", "4e", 0.4529, 0.5647, 0.3737], ["H", "4e", 0.4724, 0.665, 0.1086], ["H", "4e", 0.5376, 0.124, 0.6072], ["Mn", "2a", 0, 0, 0], ["C", "4e", 0.0102, 0.0351, 0.3864], ["C", "4e", 0.038, 0.5772, 0.9696], ["C", "4e", 0.2693, 0.1798, -0.0142], ["C", "4e", 0.4191, 0.6431, 0.4197], ["C", "4e", 0.4568, 0.1669, 0.4781], ["O", "4e", 0.0236, 0.0792, 0.2517], ["O", "4e", 0.0844, 0.6704, 0.9331], ["O", "4e", 0.1493, 0.6454, 0.6408], ["O", "4e", 0.2389, 0.0815, 0.0158]], "relaxed_in": "r²SCAN+rVV10", "starting_structure": "a measured one from the Crystallography Open Database"}, "values": {"mean_charges_e": {"N": -1.31, "H": 0.2, "Mn": 1.6, "C": 0.77, "O": -1.28}, "charges_of_unlike_sites_e": {"H1": 0.64, "H2": 0.64, "H3": 0.1, "H4": 0.08, "H5": 0.06, "H6": 0.08, "H7": 0.07, "H8": 0.04, "H9": 0.06, "C1": 0.87, "C2": 0.85, "C3": 1.5, "C4": 0.31, "C5": 0.32}, "mean_basin_volumes_Å3": {"N": 12.0, "H": 5.2, "Mn": 10.0, "C": 8.5, "O": 16.7}}, "ground_state": {"method": "r²SCAN+rVV10", "program": "our DFT code", "energy_above_hull_meV_per_atom": 182, "magnetic_order": "antiferromagnetic"}, "notes_on_the_results": {"notes": ["The basins leave out 5% of the cell, where the density is under 0.001 electrons per bohr³.", "The remaining notes are on the crystal's structure and ground state.", "The crystal's relaxation moved far from the starting structure.", "The spins lie 7.2 Å or more apart and hardly couple, so they would be paramagnetic at all but the lowest temperatures."]}, "run_times": {"this_property": ["Our DFT code, r²SCAN+rVV10 single point with Bader charges (156 atoms, 40 k-points, spin-polarised): 9.2 min on 16 vCPUs (AMD EPYC)."]}}